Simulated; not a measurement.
{"formula": "C5H3CuN5O2", "space_group": "C2/c", "property": "relaxed structure and formation energy", "method": {"name": "r²SCAN+rVV10", "program": "dft", "known_error": "On molecular and organic crystals with hydrogen in our tests, none with a Hubbard U, it put 14 formation energies 0.1 eV per atom below their measured enthalpies, and made volumes 5% too small, on average. Its competing phases and elements may have used any of our builds. Put on one zero, their energies agreed within 0.13 meV per atom in nine of ten, but about one magnetic run in fifty ended in another state."}, "notes": ["The hull is built from a list of measured and predicted phases of these elements, in the same method. Most of those were relaxed by a learned potential and then loosely by DFT, which in a few left the potential's cell as it was.", "In our tests the cohesive energies of 22 transition metals missed by 0.4 eV per atom on average, and a compound carries its elements' errors in proportion.", "An organic compound can lie far above the hull and still keep, since its bonds change only over high barriers.", "The groups are judged by their atoms' distances, and leave out bonds to metals.", "A label such as Cu1 counts that element's sites, in the structure's order.", "The formation energy is relative to fcc Cu, graphite, O₂ molecules, N₂ molecules and H₂ molecules.", "Our list of phases has no other structure of this formula, so none was compared.", "r²SCAN makes azides too stable beside N₂. In our tests without dispersion, 11 metal azides all came out below their measured formation enthalpies (Gray and Waddington, 1956, Proc. R. Soc. Lond. A 235, 106), by 0.5 to 1.1 eV for each N₃ group. So an azide can seem stable though the real one would release energy by giving off N₂.", "r²SCAN binds monovalent Cu in oxides too weakly against divalent Cu and the metal, by about 0.1 eV for each Cu atom in our test against measurement. So it makes Cu₂O unstable against CuO and Cu, though the real one is stable.", "Its gap is called direct or indirect in the zone of the magnetic cell, which is twice as large as the crystal's primitive cell and folds its bands.", "Without a U, the gap in r²SCAN+rVV10 of a compound with moments on an open d shell can be several times too narrow.", "r²SCAN+rVV10 can choose the wrong magnetic order, or give one to a crystal that really has none."], "values": {"formation_energy_eV_per_atom": -0.087, "energy_above_hull_meV_per_atom": 315, "cohesive_energy_eV_per_atom": 5.05, "band_gap_eV": 0.85, "gap_is_direct": true, "least_direct_gap_eV": 0.85, "density_g_per_cm3": 2.17, "volume_Å3_per_atom": 10.94, "magnetic_order": "antiferromagnetic", "kind_of_order_is_decided_in_this_method": true, "net_moment_μB_per_formula_unit": 0.0, "covalent_groups_of_non_metals_per_formula_unit": {"C5H3N2O2": 1, "N3": 1}, "dimensions_of_bonding": 2, "is_polar": false, "nearest_neighbours_Å": {"C–H": 1.08, "N–N": 1.15, "C–O": 1.24, "C–N": 1.33, "Cu–N": 1.96}, "neighbours": {"Cu1": "4 N (2 at 2.01 and 2 at 2.03 Å) and 2 O at 2.30 Å [CuN₄O₂ octahedron, angles 78 to 96°]", "Cu2": "4 N (2 at 1.96 and 2 at 2.23 Å) and 2 O at 2.11 Å [CuN₄O₂ octahedron, uneven bonds, angles 77 to 102°; 2 more N at 2.89 Å]", "C1 and C5": "1 H at 1.08 Å, 1 N at 1.34 Å and 1 C at 1.38 to 1.39 Å (N–C–C 120 to 121°)", "C2": "1 H at 1.08 Å and 2 C at 1.38 and 1.39 Å (C–C–C 118°)", "C3": "2 O at 1.24 and 1.26 Å (128° apart) and 1 C at 1.52 Å", "C4": "2 N at 1.33 Å (124° apart) and 1 C at 1.52 Å", "O1 and O2": "1 C at 1.24 to 1.26 Å and 1 Cu at 2.11 to 2.30 Å (C–O–Cu 110 to 113°)", "N1": "1 N at 1.20 Å and 2 Cu at 2.01 and 2.23 Å", "N2 and N4": "2 C at 1.33 to 1.34 Å (118 to 119° apart) and 1 Cu at 1.96 to 2.03 Å", "N3": "2 N at 1.15 and 1.20 Å (178° apart)", "N5": "1 N at 1.15 Å", "H1, H2 and H3": "1 C at 1.08 Å"}, "shortest_distances_of_other_pairs_Å": {"Cu–Cu": 3.19}, "lowest_mixture_of_other_formulas": [{"formula": "NH4HCO3", "space_group": "Pccn", "share_of_atoms": 0.312, "formation_energy_eV_per_atom": -0.965, "structure_is_from": "the Materials Project"}, {"formula": "N2", "space_group": "P4_2/mnm", "share_of_atoms": 0.25, "formation_energy_eV_per_atom": -0.047, "structure_is_from": "the Materials Project"}, {"formula": "C", "share_of_atoms": 0.25}, {"formula": "C3H3O3N3", "space_group": "C2/c", "share_of_atoms": 0.125, "formation_energy_eV_per_atom": -0.711, "structure_is_from": "the Materials Project"}, {"formula": "Cu", "share_of_atoms": 0.062}], "energy_above_that_mixture_meV_per_atom": 315}, "measured": ["Measured at an unlisted temperature: a = 9.790 Å, b = 11.675 Å, c = 13.275 Å and β = 100.93° (Inorganic Chemistry, 2008; COD 4305663). The relaxed volume is 6.0% smaller. In the measured cell, the relaxed fractional coordinates put every atom but H within 0.26 Å of its measured place, and every H within 0.37 Å. A measured place of H is often rough, above all where it was found with X-rays, which hardly see H and put it too near the atom that it is bonded to. One Cu atom's 2 nearest O in the measured crystal lie at a mean of 2.16 Å, and in the relaxed one the same atoms lie at a mean of 2.30 Å. Either the calculation or the measurement may be at fault, since published coordinates are often much less sure than the cell.", "Measured: volume 11.64 Å³/atom (293 K, diffraction)."], "structure": {"cell": {"a": 9.862, "b": 11.284, "c": 12.748, "beta": 99.28}, "sites": [["Cu", "4e", 0, 0.1054, 0.25], ["Cu", "4e", 0, 0.8224, 0.25], ["C", "8f", 0.0441, 0.2877, 0.0858], ["C", "8f", 0.1237, 0.3661, 0.0384], ["C", "8f", 0.2113, 0.3156, 0.683], ["C", "8f", 0.2293, 0.2453, 0.2135], ["C", "8f", 0.2609, 0.3773, 0.0825], ["O", "8f", 0.0863, 0.2953, 0.6503], ["O", "8f", 0.2083, 0.1232, 0.3601], ["N", "8f", 0.0599, 0.0232, 0.6579], ["N", "8f", 0.0978, 0.2283, 0.1738], ["N", "8f", 0.1796, 0.0283, 0.6495], ["N", "8f", 0.1869, 0.1844, 0.8306], ["N", "8f", 0.2059, 0.4631, 0.3579], ["H", "8f", 0.0628, 0.2712, 0.4459], ["H", "8f", 0.0809, 0.4141, 0.9675], ["H", "8f", 0.1687, 0.0647, 0.9498]], "relaxed_in": "r²SCAN+rVV10", "before_relaxation": {"source": "a measured one from the Crystallography Open Database", "space_group": "C2/c", "cell": {"a": 9.79, "b": 11.675, "c": 13.275, "beta": 100.93}, "sites": [["Cu", "4e", 0, 0.1039, 0.25], ["Cu", "4e", 0, 0.826, 0.25], ["C", "8f", 0.0343, 0.2847, 0.0808], ["C", "8f", 0.1114, 0.3607, 0.0368], ["C", "8f", 0.2145, 0.3156, 0.6965], ["C", "8f", 0.2222, 0.2466, 0.2058], ["C", "8f", 0.2489, 0.376, 0.0824], ["O", "8f", 0.0896, 0.295, 0.663], ["O", "8f", 0.2067, 0.1201, 0.3411], ["N", "8f", 0.0538, 0.028, 0.6574], ["N", "8f", 0.0886, 0.2277, 0.1667], ["N", "8f", 0.1709, 0.0345, 0.6419], ["N", "8f", 0.1954, 0.1825, 0.8333], ["N", "8f", 0.2183, 0.458, 0.3721], ["H", "8f", 0.051, 0.266, 0.447], ["H", "8f", 0.074, 0.396, 0.981], ["H", "8f", 0.199, 0.077, 0.942]]}}, "notes_on_the_results": {"notes": ["DFT reaches this structure both by itself and after a learned potential has taken the relaxation's first steps. No distortion of lower symmetry was looked for, except any that an order of spins or orbitals brings, so the crystal may be unstable against one.", "Its volume ends 6% smaller than in the measured structure from which it began. The calculation leaves out thermal and zero-point expansion.", "Through its 2 O and 4 N, each Cu shares an edge with 1 Cu. That count leaves out C.", "The strongest bonds, judged by their lengths, form layers, and the shortest contact between those is N–H at 2.44 Å. Between atoms other than H it is C–O at 3.02 Å."]}, "run_times": {"relaxation_and_ground_state": ["The learned potential PET-MAD, first guess at the structure, which DFT may not use (64 atoms): 32 s on 4 vCPUs (AMD EPYC).", "r²SCAN+rVV10 single point, 2 runs (64 atoms, 18 k-points, spin-polarised): 34 to 59 s each on 4 vCPUs (Intel Xeon 6975P-C).", "r²SCAN+rVV10 single point (64 atoms, 64 k-points, spin-polarised): 4 s on one H100 GPU.", "r²SCAN+rVV10 single point (64 atoms, 64 k-points, spin-polarised): 56 s on 16 vCPUs (Intel Xeon).", "r²SCAN+rVV10 relaxation (64 atoms, 24 k-points, spin-polarised, 14 steps): 10 s on one H100 GPU.", "r²SCAN+rVV10 relaxation, 3 runs (64 atoms, spin-polarised): from 35 s (18 k-points, 9 steps) to 57 s (72 k-points, 2 steps) on 16 vCPUs (AMD EPYC), summing to 2.5 min.", "r²SCAN+rVV10 single point, 25 runs (light settings): from 11 s (64 atoms, 30 k-points) to 50 s (128 atoms, 16 k-points, spin-polarised) on 16 vCPUs (AMD EPYC), summing to 13 min.", "r²SCAN+rVV10 relaxation (128 atoms, 36 k-points, spin-polarised, 7 steps): 2.1 min on 16 vCPUs (AMD EPYC).", "r²SCAN+rVV10 single point with band energies, 2 runs (128 atoms, 36 k-points, spin-polarised): 2.1 min (bands at 24 k-points) and 4.1 min (bands at 69 k-points) on 16 vCPUs (AMD EPYC).", "Together these used 6.8 vCPU-hours and 14 s of an H100."]}}